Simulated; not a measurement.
{"formula": "NbSeO5", "space_group": "P1", "property": "refractive index and optical absorption", "method": {"name": "r²SCAN+rVV10 by independent particles, moved to HSE06's gap, without excitons, local fields, phonons or spin–orbit coupling", "program": "dft", "known_error": "In our tests on 54 crystals with direct gaps over 1.2 eV, it missed the refractive index measured below the gap by 3% on average, while Abbe numbers were about a quarter too high, and absorption near the edge was often only half the measured."}, "notes": ["The onsets share the error of HSE06's gap. In our tests on 35 oxides of early transition metals to which it gave over 4 eV, HSE06's gap was always wider than the measured one, mostly an edge of absorption, by 1.0 eV on average.", "Coordinates of k are in the reciprocal axes of the conventional cell.", "The remaining notes are on the crystal's structure and ground state.", "In a wide-gap oxide of Ti, V, Nb, Ta, Mo or W, the gap in r²SCAN+rVV10 is typically 0 to 15% below the measured edge of absorption, by our tests."], "structure": {"cell": {"a": 5.156, "b": 5.6, "c": 7.374, "alpha": 72.08, "beta": 69.9, "gamma": 84.29}, "sites": [["Nb", "1a", 0, 0, 0], ["Nb", "1a", 0.05, 0.9428, 0.5009], ["Se", "1a", 0.4379, 0.5808, 0.204], ["Se", "1a", 0.6074, 0.3734, 0.7203], ["O", "1a", -0.0115, 0.8737, 0.7832], ["O", "1a", 0.2018, 0.6299, 0.4163], ["O", "1a", 0.3163, 0.7763, 0.018], ["O", "1a", 0.2765, 0.2961, 0.8083], ["O", "1a", 0.3558, 0.1004, 0.4144], ["O", "1a", 0.6402, 0.674, 0.6306], ["O", "1a", 0.7037, 0.7552, 0.1838], ["O", "1a", 0.721, 0.2718, 0.9185], ["O", "1a", 0.7626, 0.239, 0.5423], ["O", "1a", 0.9804, 0.0767, 0.23]], "relaxed_in": "r²SCAN+rVV10", "starting_structure": "a calculated one from the Alexandria database"}, "values": {"refractive_index_at_long_wavelengths": 2.04, "electronic_permittivity": 4.17, "refractive_index_at_589_nm": 2.1, "refractive_index_at_589_nm_by_polarisation": {"at 28° from b": 1.95, "at 33° from a": 2.1, "at 6° from c": 2.25}, "birefringence_at_long_wavelengths": 0.261, "birefringence_at_589_nm": 0.296, "abbe_number": 25, "onset_of_direct_absorption_at_1_per_μm_eV": 4.35, "onset_above_band_gap_eV": 0.15, "onset_of_direct_absorption_at_10_per_μm_eV": 4.49, "direct_absorption_at_589_nm_per_μm": 0, "efficiency_of_an_ideal_solar_cell_0.5_μm_thick_by_direct_absorption_percent": 0.0}, "ground_state": {"method": "r²SCAN+rVV10", "program": "dft", "energy_above_hull_meV_per_atom": 56, "magnetic_order": "none"}, "notes_on_the_results": {"notes": ["Every transition is moved up by 1.05 eV, which makes the least direct gap 4.32 eV, as in HSE06. The band gap in HSE06 is 4.20 eV, and without phonons nothing is absorbed between the two.", "The transition across r²SCAN+rVV10's least direct gap, at the zone-boundary point k = (0.5, 0.5, 0.5), is weak: its Kane energy 2|p|²/m is 0.12 eV, as a mean over polarisations. The first transition at that point whose mean Kane energy is 1 eV or more lies 2.19 eV higher.", "Some polarisation reaches 1 per μm at 4.32 eV, and at 4.44 eV all of them do, a spread of 0.12 eV. The first polarisation lies at 27° from a and the last at 56° from c, 80° apart.", "Up to 11 eV, the mean ε₂, smoothed by 0.1 eV, has peaks of 6.3 at 5.7 eV, 4.8 at 7.2 eV and 3.3 at 10.3 eV."]}, "run_times": {"this_property": ["HSE06 single point with band energies (14 atoms, 36 k-points, bands at 9 k-points): 37 s on 16 vCPUs (Intel Xeon).", "r²SCAN+rVV10 single point with independent-particle optics (14 atoms, 112 k-points, 111 bands, k·p interpolation between the k-points): 31 s on 16 vCPUs (AMD EPYC).", "r²SCAN+rVV10 single point with independent-particle optics (14 atoms, 112 k-points, 1 k-point for the optics, 33 empty bands): 23 s on 16 vCPUs (AMD EPYC).", "Together these used 24 vCPU-minutes."]}}